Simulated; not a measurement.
{"series": "A molecule breaks one of a surface atom's bonds (the etchant: HCl; the proton's relay: none; the surface: Si(100)-(2×1), with one H on each dimer atom; the site: 1; the bond: to *SiH (a dimer bond); the atom's end groups: H; the atom's bonds to the solid: 3)", "what_changes": "the reacting element", "about": "These values are gathered from the members' own records, and the series may have further members that aren't given here. A pair of members is compared in the methods that have both. The methods disagree on it if two put it in opposite orders, each by more than any stated margin, and it's otherwise too close to tell if one is within that margin. Signs are counted likewise. A percentage is null where the mean size is within the margin. Agreement between methods doesn't show that they're right.", "quantities": [{"quantity": "the adsorption energy, in eV", "methods_and_checks": [{"for": ["Ge"], "about": "Plane-wave PAW DFT on slabs in the DFT code, with no zero-point terms. A learned potential proposed the structures, r²SCAN+rVV10 converged them, and any other method is a single point on those. Where 17 saddles from the same search were set against experiments, mostly for small molecules on silicon and metals, r²SCAN+rVV10's energy from the gas was off by 0.38 eV on average (70% of their mean size), and too low in 16. Against seven measured activation energies of eliminations from silanes, halodisilanes and germanes in the gas, r²SCAN+rVV10 with zero-point terms was off by 0.18 eV on average (8%), and missed our mark on the changes between like reactions (0.28 eV off, or about 100% of their mean size). On those molecules ωB97M-V (7%) and CCSD(T) (5%) met our marks. The highest step of one atom's removal didn't predict the measured activation energies of eight whole etches of Si and SiO₂, and missed our mark. Three of those, all by halogens or their atoms, had a stage for which no path to a stable product was found, and the other five were off by 0.8 eV on average (about 80%). RPBE has no dispersion term, so can put a state that dispersion binds, as it does a large adsorbed molecule, far too high. The methods' agreement is therefore also counted without it."}, {"for": ["Si"], "about": "Plane-wave PAW DFT on slabs in the DFT code, with no zero-point terms. A learned potential proposed the structures, r²SCAN+rVV10 converged them, and any other method is a single point on those. Where 17 saddles from the same search were set against experiments, mostly for small molecules on silicon and metals, r²SCAN+rVV10's energy from the gas was off by 0.38 eV on average (70% of their mean size), and too low in 16. Against seven measured activation energies of eliminations from silanes, halodisilanes and germanes in the gas, r²SCAN+rVV10 with zero-point terms was off by 0.18 eV on average (8%), and missed our mark on the changes between like reactions (0.28 eV off, or about 100% of their mean size). On those molecules ωB97M-V (7%) and CCSD(T) (5%) met our marks. The highest step of one atom's removal didn't predict the measured activation energies of eight whole etches of Si and SiO₂, and missed our mark. Three of those, all by halogens or their atoms, had a stage for which no path to a stable product was found, and the other five were off by 0.8 eV on average (about 80%). RPBE has no dispersion term, so can put a state that dispersion binds, as it does a large adsorbed molecule, far too high. The methods' agreement is therefore also counted without it. A value “on a cluster” is a hybrid's on the slab, corrected to the named method on a cluster that is cut from it, and so isn't independent of that hybrid's."}], "members": [{"member": "Ge", "note": "Its own record lists a doubt.", "r²SCAN+rVV10": -0.15, "HSE06-D3(BJ)": -0.18, "RPBE": 0.08, "ωB97M-V": -0.15}, {"member": "Si", "note": "Its own record lists a doubt.", "r²SCAN+rVV10": -0.13, "RPBE": 0.08}]}, {"quantity": "the reaction energy, in eV", "methods_and_checks": [{"for": ["Ge"], "about": "Plane-wave PAW DFT on slabs in the DFT code, with no zero-point terms. A learned potential proposed the structures, r²SCAN+rVV10 converged them, and any other method is a single point on those. Where 17 saddles from the same search were set against experiments, mostly for small molecules on silicon and metals, r²SCAN+rVV10's energy from the gas was off by 0.38 eV on average (70% of their mean size), and too low in 16. Against seven measured activation energies of eliminations from silanes, halodisilanes and germanes in the gas, r²SCAN+rVV10 with zero-point terms was off by 0.18 eV on average (8%), and missed our mark on the changes between like reactions (0.28 eV off, or about 100% of their mean size). On those molecules ωB97M-V (7%) and CCSD(T) (5%) met our marks. The highest step of one atom's removal didn't predict the measured activation energies of eight whole etches of Si and SiO₂, and missed our mark. Three of those, all by halogens or their atoms, had a stage for which no path to a stable product was found, and the other five were off by 0.8 eV on average (about 80%). RPBE has no dispersion term, so can put a state that dispersion binds, as it does a large adsorbed molecule, far too high. The methods' agreement is therefore also counted without it."}, {"for": ["Si"], "about": "Plane-wave PAW DFT on slabs in the DFT code, with no zero-point terms. A learned potential proposed the structures, r²SCAN+rVV10 converged them, and any other method is a single point on those. Where 17 saddles from the same search were set against experiments, mostly for small molecules on silicon and metals, r²SCAN+rVV10's energy from the gas was off by 0.38 eV on average (70% of their mean size), and too low in 16. Against seven measured activation energies of eliminations from silanes, halodisilanes and germanes in the gas, r²SCAN+rVV10 with zero-point terms was off by 0.18 eV on average (8%), and missed our mark on the changes between like reactions (0.28 eV off, or about 100% of their mean size). On those molecules ωB97M-V (7%) and CCSD(T) (5%) met our marks. The highest step of one atom's removal didn't predict the measured activation energies of eight whole etches of Si and SiO₂, and missed our mark. Three of those, all by halogens or their atoms, had a stage for which no path to a stable product was found, and the other five were off by 0.8 eV on average (about 80%). RPBE has no dispersion term, so can put a state that dispersion binds, as it does a large adsorbed molecule, far too high. The methods' agreement is therefore also counted without it. A value “on a cluster” is a hybrid's on the slab, corrected to the named method on a cluster that is cut from it, and so isn't independent of that hybrid's."}], "members": [{"member": "Ge", "note": "Its own record lists a doubt.", "r²SCAN+rVV10": -0.6, "HSE06-D3(BJ)": -0.6, "rev-vdW-DF2": -0.58, "ωB97M-V": -0.64}, {"member": "Si", "note": "Its own record lists a doubt.", "r²SCAN+rVV10": -0.94, "CCSD(T) on a cluster": -0.94, "HSE06-D3(BJ)": -0.93, "rev-vdW-DF2": -0.89, "RPBE": -0.43, "ωB97M-V": -1.02}]}]}